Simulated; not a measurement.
{"material": "amorphous SiO₂/largely crystalline HfO₂ with an oxide layer of 75% Ge and 25% Sr", "family": "dipole layers between amorphous silica and largely crystalline hafnia", "design": {"dopant": "Ge", "codopant": "Sr", "share": 25}, "added_cations_1e14_per_cm2": {"Ge": 5.44, "Sr": 1.81}, "method": "Learned potentials made this structure. NEP89 quenched the two films, and PET-MAD relaxed them, and then, with every mass set to 25 u, melted the middle of the stack at 5000 K, held it at 3200 K for 4.5 ps, cooled it to 1400 K in 9 ps and then to 100 K, and relaxed it. r²SCAN at 500 eV (PAW, Γ point, dipole correction) then relaxed it for up to 12 steps, towards 0.12 eV/Å. Atoms tagged 0 stayed where the potentials put them, and those tagged 2 moved as one body. The undoped stacks' and crystalline oxides' values were calculated beforehand in the DFT code, with the same PAW files. A threshold shift is the vacuum step of a blank, which is the same stack with a layer of HfO₂, less this stack's.", "check_against_measurements": "This method missed its check: for six elements, differences between mean shifts were 0.32 V off, where 0.25 was allowed and predicting no change gives 0.44. That supports a large change's direction, and not its size. The other quantities are unchecked. No measured shift was compared for Ge. Measured with Sr alone, in other stacks: the most negative of five caps of unknown dose (Kirsch et al., Applied Physics Letters, 2008), whose shifts were 0.25 to 0.6 V in size (Sivasubramani et al., VLSI Symposium 2007).", "limits": "There is no silicon channel, gate metal or fixed charge, and the layer was put at the interface by hand. The potentials have no explicit long-range electrostatics. PET-MAD's energies favour large dipoles more than r²SCAN's do, so it probably exaggerates differences between layers. The slab's free faces can set its gap. The melt's height is fixed by an assumed volume for each oxide, which the added thickness mostly repeats.", "note": "This is one small glass. Its step scatters from glass to glass by 0.6 to 1.2 V, depending on the layer, so only the mean of many is a prediction. A state's shares are as the DFT code divides it among the atoms, and another division would give other shares.", "zero_of_the_shifts": "The blank only adds HfO₂ to HfO₂, which should shift nothing, yet its vacuum step lies 0.26 ± 0.05 V from that of the stack with no layer, for an unknown cause. So the zero of these shifts is unsure by about that much, and those from the blank were mostly more negative than the measured ones.", "threshold_shift_of_all_cells_V": {"mean": -0.5, "standard_error": 0.07, "cells": 128, "mean_from_the_stack_with_no_layer": -0.235}, "r2SCAN": {"vacuum_step_hafnia_less_silica_eV": -0.476, "slab_gap_eV": 4.096, "highest_filled_state_shares": {"O": 0.93, "Si": 0.0, "Hf": 0.04, "Ge": 0.0, "Sr": 0.03}, "lowest_empty_state_shares": {"O": 0.64, "Si": 0.08, "Hf": 0.12, "Ge": 0.12, "Sr": 0.04}, "threshold_shift_V": -1.226, "largest_force_left_eV_per_angstrom": 0.1, "dopants": {"Ge": {"effective_coordination_number": 4.55, "oxygen_bond_angstrom": 1.794, "share_of_its_oxygens_on_Si": 0.21, "share_of_its_oxygens_on_Hf": 0.75}, "Sr": {"effective_coordination_number": 4.93, "oxygen_bond_angstrom": 2.499, "share_of_its_oxygens_on_Si": 0.22, "share_of_its_oxygens_on_Hf": 0.89}}, "Si_O_Si_bridges": 44, "oxygens_on_one_Si": 8, "O_O_bonds": 0}, "structure_from_the_learned_potentials": {"cell_angstrom": [10.5, 10.5, 29.0], "elements": "O O O O O Si Si Si Si O Si Si O O O O O O O O Si Si O O Si Si O O O O Si O O Si Si O O Si O O Si Si Si Si O Si O O O O O O Si Si O O O Si O O O O O Si O O O O O Si O O Hf O Hf Hf Hf Hf O O O O O O O O O O O Hf O O O O O O O O O O O O O O Hf Hf Hf O O O O O Hf Hf Hf O O O O O Hf Hf Hf Hf Hf Hf O Hf O Hf Hf O O O O O Hf Hf O O Hf O O O Ge O O Ge O Sr O Sr Ge O Ge Ge O O O O Ge O O O O O", "tags": "0110100111100100111001010110001111000011111110111000011100000000001110012211112111212112212221211212122112122121212112121221222211221111212221121111111111111111111111", "positions_angstrom": [[1.5, 6.109, 8.587], [2.524, 0.509, 15.13], [0.189, 10.34, 11.62], [9.453, 1.032, 5.261], [0.037, 7.992, 12.767], [4.208, 8.184, 6.266], [9.647, 2.476, 6.056], [8.501, 6.275, 10.987], [0.757, 8.847, 11.56], [4.086, 9.66, 10.758], [6.841, 4.225, 9.495], [3.072, 6.487, 8.454], [7.533, 4.379, 7.957], [2.452, 1.675, 12.474], [8.498, 3.562, 5.642], [2.8, 2.696, 7.58], [2.255, 1.422, 9.872], [0.142, 3.149, 16.284], [8.196, 7.791, 11.618], [9.347, 2.106, 7.619], [7.524, 4.675, 6.37], [1.968, 1.589, 14.023], [7.769, 8.031, 7.699], [0.345, 2.462, 11.142], [6.704, 9.218, 7.729], [0.213, 7.01, 8.973], [9.074, 5.784, 12.481], [3.265, 4.152, 5.495], [8.193, 6.123, 5.986], [9.105, 8.671, 5.459], [1.985, 2.42, 11.107], [8.719, 7.788, 14.527], [9.265, 0.675, 9.727], [7.081, 1.738, 11.512], [9.963, 10.041, 5.772], [0.976, 9.902, 5.252], [5.645, 8.907, 6.544], [2.952, 1.328, 8.444], [4.859, 5.024, 12.025], [2.815, 3.801, 10.846], [9.04, 7.368, 13.003], [3.791, 9.12, 12.234], [9.879, 1.139, 11.142], [4.111, 4.804, 10.601], [9.639, 6.181, 9.845], [2.338, 2.895, 6.023], [8.567, 1.372, 12.044], [3.625, 6.247, 9.99], [7.228, 5.566, 10.338], [3.351, 7.867, 7.619], [0.69, 3.065, 5.891], [9.98, 10.101, 7.394], [4.397, 5.188, 6.134], [5.187, 10.335, 9.817], [5.906, 9.087, 9.111], [5.263, 6.83, 16.484], [5.934, 4.643, 5.93], [2.359, 10.478, 5.868], [3.961, 5.355, 7.702], [3.424, 9.337, 5.446], [2.252, 0.192, 7.5], [2.692, 1.472, 5.273], [4.458, 0.77, 8.708], [8.807, 7.499, 6.592], [10.143, 7.243, 7.456], [4.354, 6.725, 5.519], [0.679, 8.209, 10.048], [7.324, 2.987, 10.465], [5.214, 4.116, 9.598], [9.003, 0.622, 8.176], [7.481, 0.161, 7.746], [2.192, 8.972, 12.287], [3.931, 5.05, 23.319], [5.081, 3.299, 23.743], [8.21, 8.434, 19.538], [6.945, 2.389, 16.497], [0.235, 6.654, 18.405], [0.239, 10.292, 18.565], [10.331, 3.309, 23.747], [6.234, 1.763, 12.923], [1.871, 8.976, 17.98], [6.908, 0.702, 17.863], [2.639, 3.307, 23.694], [1.722, 4.982, 18.099], [5.402, 5.051, 21.93], [6.679, 10.262, 20.067], [9.115, 6.708, 19.819], [5.401, 8.552, 21.927], [10.328, 10.308, 23.742], [6.944, 7.93, 15.516], [7.886, 10.306, 23.693], [7.928, 8.556, 21.736], [5.402, 1.554, 21.925], [0.336, 1.433, 14.039], [2.636, 10.304, 23.69], [9.642, 4.858, 18.477], [7.042, 3.247, 20.219], [2.68, 1.559, 21.735], [4.325, 10.205, 13.294], [2.679, 8.558, 21.73], [8.32, 1.789, 15.281], [5.078, 10.303, 23.74], [5.076, 6.801, 23.742], [6.282, 5.331, 18.165], [3.407, 1.973, 16.391], [1.267, 10.309, 22.217], [3.052, 1.677, 19.682], [7.93, 5.055, 21.738], [10.327, 6.805, 23.743], [6.427, 6.678, 14.038], [7.884, 6.809, 23.693], [4.873, 8.801, 18.298], [6.52, 3.303, 22.218], [7.994, 1.503, 19.531], [1.27, 3.309, 22.219], [1.558, 10.39, 20.1], [6.615, 6.987, 20.006], [7.931, 1.558, 21.737], [7.229, 7.969, 17.627], [7.888, 3.306, 23.694], [2.994, 4.989, 19.664], [3.929, 8.552, 23.316], [9.179, 8.556, 23.321], [7.789, 4.973, 19.426], [6.516, 6.803, 22.218], [9.182, 5.055, 23.322], [2.635, 6.808, 23.686], [3.934, 1.552, 23.318], [1.599, 6.893, 20.0], [0.411, 3.33, 18.304], [6.518, 10.304, 22.217], [0.151, 8.558, 21.931], [1.976, 1.832, 17.899], [7.918, 3.076, 18.026], [9.829, 8.51, 18.213], [4.036, 6.691, 19.152], [9.183, 1.558, 23.322], [3.001, 8.606, 19.532], [0.152, 1.562, 21.931], [2.68, 5.053, 21.733], [1.265, 6.807, 22.214], [4.068, 3.374, 19.769], [4.065, 10.38, 19.99], [0.15, 5.057, 21.929], [5.449, 10.438, 18.746], [4.454, 1.271, 18.027], [4.342, 7.665, 12.581], [5.657, 0.52, 14.045], [6.528, 9.686, 14.79], [1.726, 5.015, 15.549], [3.917, 3.953, 16.804], [0.848, 8.875, 15.446], [10.016, 1.67, 15.586], [2.522, 2.923, 14.745], [5.075, 5.074, 16.089], [4.943, 6.212, 13.29], [6.311, 0.624, 10.642], [0.529, 6.789, 16.459], [9.147, 10.207, 19.854], [6.431, 4.121, 15.641], [5.687, 7.047, 18.358], [9.93, 1.747, 18.959], [5.232, 1.49, 15.453], [10.323, 0.26, 16.568], [1.498, 3.296, 20.097], [4.018, 5.524, 14.621]]}, "structure_after_r2SCAN": {"cell_angstrom": [10.5, 10.5, 29.0], "elements": "O O O O O Si Si Si Si O Si Si O O O O O O O O Si Si O O Si Si O O O O Si O O Si Si O O Si O O Si Si Si Si O Si O O O O O O Si Si O O O Si O O O O O Si O O O O O Si O O Hf O Hf Hf Hf Hf O O O O O O O O O O O Hf O O O O O O O O O O O O O O Hf Hf Hf O O O O O Hf Hf Hf O O O O O Hf Hf Hf Hf Hf Hf O Hf O Hf Hf O O O O O Hf Hf O O Hf O O O Ge O O Ge O Sr O Sr Ge O Ge Ge O O O O Ge O O O O O", "tags": "0110100111100100111001010110001111000011111110111000011100000000001110012211112111212112212221211212122112122121212112121221222211221111212221121111111111111111111111", "positions_angstrom": [[1.5, 6.109, 8.587], [2.348, 0.976, 15.021], [0.164, 10.386, 11.652], [9.453, 1.032, 5.261], [0.017, 7.986, 12.67], [4.208, 8.184, 6.266], [9.647, 2.476, 6.056], [8.45, 6.363, 10.935], [0.738, 8.888, 11.514], [4.065, 9.88, 10.778], [6.826, 4.277, 9.474], [3.072, 6.487, 8.454], [7.533, 4.379, 7.957], [2.431, 1.84, 12.38], [8.498, 3.562, 5.642], [2.8, 2.696, 7.58], [2.22, 1.449, 9.838], [-0.084, 3.686, 15.961], [8.201, 7.923, 11.459], [9.347, 2.106, 7.619], [7.524, 4.675, 6.37], [1.826, 1.996, 13.871], [7.769, 8.031, 7.699], [0.294, 2.52, 11.028], [6.704, 9.218, 7.729], [0.215, 7.02, 8.972], [8.915, 5.917, 12.474], [3.265, 4.152, 5.495], [8.193, 6.123, 5.986], [9.105, 8.671, 5.459], [1.935, 2.518, 11.0], [8.628, 8.139, 14.348], [9.27, 0.646, 9.724], [7.068, 1.805, 11.423], [9.963, 10.041, 5.772], [0.976, 9.902, 5.252], [5.645, 8.907, 6.544], [2.952, 1.328, 8.444], [4.81, 5.094, 12.02], [2.764, 3.894, 10.729], [8.955, 7.53, 12.905], [3.756, 9.235, 12.201], [9.853, 1.18, 11.133], [4.102, 4.857, 10.587], [9.645, 6.195, 9.852], [2.338, 2.895, 6.023], [8.527, 1.431, 12.016], [3.642, 6.303, 9.972], [7.187, 5.647, 10.274], [3.351, 7.867, 7.619], [0.69, 3.065, 5.891], [9.98, 10.101, 7.394], [4.397, 5.188, 6.134], [5.218, 10.366, 9.804], [5.877, 9.08, 9.1], [5.042, 7.415, 16.207], [5.934, 4.643, 5.93], [2.359, 10.478, 5.868], [3.961, 5.355, 7.702], [3.424, 9.337, 5.446], [2.252, 0.192, 7.5], [2.692, 1.472, 5.273], [4.458, 0.77, 8.708], [8.807, 7.499, 6.592], [10.143, 7.243, 7.456], [4.354, 6.725, 5.519], [0.666, 8.265, 9.991], [7.36, 3.042, 10.39], [5.205, 4.141, 9.603], [9.003, 0.622, 8.176], [7.481, 0.161, 7.746], [2.17, 8.989, 12.242], [3.665, 5.635, 23.016], [4.815, 3.884, 23.441], [7.989, 8.988, 19.264], [6.755, 2.851, 16.18], [-0.018, 7.176, 18.119], [-0.009, 10.871, 18.278], [10.065, 3.893, 23.445], [6.066, 1.929, 12.702], [1.658, 9.579, 17.677], [6.693, 1.216, 17.57], [2.373, 3.891, 23.392], [1.46, 5.542, 17.799], [5.136, 5.635, 21.627], [6.432, 10.845, 19.787], [8.858, 7.246, 19.529], [5.134, 9.137, 21.624], [10.062, 10.892, 23.44], [6.842, 8.313, 15.303], [7.62, 10.891, 23.39], [7.662, 9.14, 21.433], [5.136, 2.138, 21.622], [0.2, 1.869, 13.783], [2.37, 10.888, 23.387], [9.37, 5.381, 18.186], [6.78, 3.832, 19.91], [2.414, 2.143, 21.432], [4.179, 10.271, 13.362], [2.412, 9.142, 21.428], [8.129, 2.319, 14.932], [4.812, 10.887, 23.437], [4.81, 7.385, 23.439], [5.939, 5.863, 17.816], [3.228, 2.515, 16.177], [1.0, 10.893, 21.914], [2.815, 2.249, 19.416], [7.663, 5.639, 21.435], [10.061, 7.39, 23.441], [6.402, 6.96, 13.88], [7.618, 7.394, 23.39], [4.643, 9.372, 18.021], [6.254, 3.887, 21.915], [7.748, 2.075, 19.236], [1.004, 3.894, 21.916], [1.305, 10.968, 19.804], [6.357, 7.509, 19.689], [7.665, 2.143, 21.434], [7.036, 8.461, 17.382], [7.622, 3.891, 23.392], [2.736, 5.547, 19.368], [3.663, 9.136, 23.013], [8.913, 9.14, 23.018], [7.514, 5.526, 19.105], [6.25, 7.387, 21.916], [8.916, 5.64, 23.019], [2.369, 7.392, 23.383], [3.668, 2.137, 23.016], [1.341, 7.472, 19.696], [0.184, 3.885, 17.978], [6.251, 10.888, 21.915], [-0.115, 9.142, 21.628], [1.752, 2.387, 17.622], [7.642, 3.624, 17.714], [9.622, 9.061, 17.962], [3.772, 7.261, 18.846], [8.917, 2.142, 23.019], [2.744, 9.179, 19.239], [-0.114, 2.146, 21.628], [2.414, 5.637, 21.43], [0.999, 7.391, 21.912], [3.818, 3.952, 19.523], [3.815, 10.94, 19.704], [-0.116, 5.641, 21.626], [5.217, 11.002, 18.475], [4.277, 1.886, 17.807], [4.431, 7.807, 12.312], [5.472, 0.798, 13.919], [6.517, 10.097, 14.634], [1.541, 5.552, 15.224], [3.669, 4.477, 16.652], [0.741, 9.394, 15.253], [9.812, 2.192, 15.276], [2.339, 3.394, 14.488], [4.921, 5.58, 16.058], [4.922, 6.397, 13.184], [6.415, 0.634, 10.535], [0.299, 7.304, 16.188], [8.896, 10.785, 19.555], [6.153, 4.563, 15.392], [5.416, 7.644, 18.071], [9.674, 2.329, 18.65], [5.025, 1.882, 15.223], [10.083, 0.794, 16.282], [1.246, 3.878, 19.79], [3.881, 5.949, 14.501]]}, "run_times": ["melt and quench of 2 cells with the learned potential PET-MAD, 64 runs (166 atoms): 2,012 to 7,295 s each on 4 vCPUs (AMD EPYC, Intel Xeon).", "r²SCAN relaxation, 128 runs (166 atoms): 103 to 1,021 s each on 16 vCPUs (AMD EPYC, Intel Xeon).", "HSE06 single point, 4 runs (166 atoms): 735 to 802 s each on 16 vCPUs (AMD EPYC, Intel Xeon)."]}